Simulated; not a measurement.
{"formula": "LaRh3BAs", "space_group": "Cmcm", "property": "orbital make-up of the electronic states", "method": {"name": "r²SCAN, with Löwdin's projections of the states", "program": "our DFT code", "known_error": "In our tests on 61 crystals, our DFT code and VASP agreed within 0.05 eV on a centre and 1 point on a share nine times in ten, but another choice of orbitals often changes a share by 10 to 60% of itself, and typically moves a centre by 0.1 eV, or by 0.3 for an early metal's d and 0.7 for a metal's p."}, "notes": ["Our DFT code projects the states on free atoms' orbitals, made orthogonal by Löwdin's method, and our own script averages over energy, so counts and shares are approximate.", "A shell's centre is the mean energy of the middle 80% of its filled states, over all its element's atoms, and its marks are the means around their 10% and 90% points. Its count includes its share of the bonds, so a formally empty shell has one too.", "Energies are from the Fermi level, and states are counted down to −12 eV, or −17 for La 5d, B 2p, As 4s and As 4p. A shell may have gaps between its marks, so its centre is a mean and needn't be a level. Weight in a distant band can pull a mark far out, and the centre too.", "Densities of states are of both spins, and are converged to about 5%, except beside narrow peaks and in dips. Those at the Fermi level are averaged over about 0.1 eV, so beside a steep edge they take in its tail.", "The rest of the states lies in shells that aren't named, such as most elements' outer s, or in no orbital, as between the atoms. Most metals' empty p shells aren't projected on, so their neighbours' counts and shares take in part of that weight.", "The d shell of La is wide enough to take in part of the neighbours' states, so its weight in the filled states and at the Fermi level can be too high.", "The f shell of La is empty in the free atom, so its count is mixed in from other states, and its weight in the filled states and at the Fermi level depends much on the projection."], "structure": {"cell": {"a": 5.73, "b": 12.192, "c": 5.819}, "sites": [["La", "4c", 0, 0.2414, 0.25], ["Rh", "4c", 0, 0.6877, 0.25], ["Rh", "8e", 0.2514, 0, 0], ["B", "4c", 0, 0.519, 0.25], ["As", "4c", 0, 0.8827, 0.25]], "relaxed_in": "r²SCAN", "starting_structure": "a calculated one from the Alexandria database"}, "values": {"filled_shells": {"La 5d": {"electrons_per_atom": 1.9, "centre_eV": -2.84, "lower_mark_eV": -6.8, "upper_mark_eV": -0.6}, "La 4f": {"electrons_per_atom": 0.2, "centre_eV": -1.91, "lower_mark_eV": -3.9, "upper_mark_eV": -0.5}, "Rh 4d": {"electrons_per_atom": 8.2, "centre_eV": -3.04, "lower_mark_eV": -5.6, "upper_mark_eV": -1.3}, "B 2p": {"electrons_per_atom": 2.3, "centre_eV": -4.8, "lower_mark_eV": -6.4, "upper_mark_eV": -1.7}, "As 4s": {"electrons_per_atom": 1.5, "centre_eV": -12.33, "lower_mark_eV": -12.7, "upper_mark_eV": -8.7}, "As 4p": {"electrons_per_atom": 3.4, "centre_eV": -4.56, "lower_mark_eV": -6.2, "upper_mark_eV": -1.4}}, "states_at_the_fermi_level_per_eV_per_atom": 0.38, "mean_states_per_eV_per_atom_in_ranges_from_the_fermi_level": {"−1.5 to 0 eV": 0.51, "−0.3 to 0 eV": 0.35, "0 to 0.3 eV": 0.4, "0 to 1.5 eV": 0.53}, "shares_at_the_fermi_level_percent": {"Rh 4d": 52, "As 4p": 16, "La 5d": 15, "B 2p": 4, "La 4f": 2, "As 4s": 1, "the rest": 10}, "states_at_the_fermi_level_per_eV_per_atom_of_its_element": {"La 5d": 0.35, "La 4f": 0.05, "Rh 4d": 0.4, "B 2p": 0.094, "As 4s": 0.012, "As 4p": 0.36}}, "ground_state": {"method": "r²SCAN", "program": "our DFT code", "energy_above_hull_meV_per_atom": 70, "magnetic_order": "none"}, "notes_on_the_results": {"notes": ["Within 1.5 eV of the Fermi level the density of states, per eV and atom and averaged over about 0.1 eV, is highest (1.16) at the lower end of that range. Within 1.5 eV of the Fermi level it is lowest (0.25) at −0.95 eV."]}, "run_times": {"this_property": ["Our DFT code, r²SCAN single point with density of states (12 atoms, 294 k-points, 1,859-point k-mesh for the density of states): 27 s on 16 vCPUs (AMD EPYC)."]}}